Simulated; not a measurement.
{"film": "amorphous In–Ga–Zn oxide (In:Ga:Zn = 1:2:1)", "defect": "a doubly ionised oxygen vacancy", "series": "Oxygen vacancies in whole cells of amorphous In–Ga–Zn oxides, from film to film", "method": "Plane-wave PAW DFT in our DFT code, at the one k-point (¼, ¼, ¼) and at the film's own fixed lattice. r²SCAN found the structures, with the middle of a smooth cutoff at 330 eV in the searches and then at 540 eV. HSE06, DD-PBE0 and HISS are single points at those structures, at 510 eV. DD-PBE0 has 1/ε∞ = 0.287 of exact exchange, by the film's calculated ε∞, and HISS is a double range-separated hybrid. An even number of electrons was relaxed without spin, and then tested for a lower magnetic state in r²SCAN, but not in the hybrids. \"HSE06, relaxed\" has each structure converged again in HSE06. The search alone was at the k-point (½, ½, ½). A site is named by the metals about its O in the perfect film. A vacancy's site is the O's place that is left over when all O are matched to those by the least movement. The vacancy was relaxed at every O, and again with each near O halfway into it. Further starts came from a learned potential, which relaxed nine hard shakes at every O, and annealed the 16 lowest sites for 16 ps at up to 900 K. The neutral vacancy was relaxed at every O and about the lowest ionised forms, with metals drawn together, but had no anneal of its own, which may raise the level. A neutral form counts only if it keeps its electrons, though one that gives them to the conduction band may lie lower. A minimum or a hop wasn't kept if its atoms that move over 0.5 Å (16 or more, for a neutral form) form a chain across the cell, and so join their own images. A glass can relax for good when it's disturbed. So at low or limiting minima the defect was undone and the film relaxed, and any gain of over 0.05 eV was added back there, and at each minimum that is nearer to that film than to the first. That test can miss a gain, so a low site may still owe some of its depth to one. It can also find a gain that a form hadn't taken, which puts that form too high. A vacancy's O was put back in its own place and in other holes, 24 of them for the lowest sites. A minimum's chain across the cell was counted from the first film. But once the search had ended, up to two refused minima of charge +2 were tested further, if they lay over 0.05 eV under the lowest and had no chain as counted from a film that had relaxed for good. Each was kept if it stayed that low after more tests for a gain, and also after allowing for its change against plain vacancies in a cell four times as large. A gain that those tests found was also added back at any kept minimum that is nearer to its film than to every earlier one. The table's energies are r²SCAN single points at 540 eV on the search's structures. An O's lowest minimum may also be one that the search for hops came upon, and the low sites were searched hardest. The cell's lowest were relaxed again at 540 eV. A linear fit of ours, of the hybrids' energies to interatomic distances, then picked any further minima of charge +2 that a hybrid might put under the lowest, and up to three of those were converged too. One was passed over if it lay in another relaxed film, or if its own or a neighbour's undoing showed a gain in r²SCAN, or by that fit one of over half its depth in a hybrid. No value is the fit's. A formation energy has the Fermi level at the same method's conduction edge, with the atoms at rest, counts O from ½O₂ and H from ½H₂, and has Kumagai and Oba's correction for a charge's images, as the mean over the cell's converged structures at that charge. The level is the Fermi level at which the lowest forms that were found at the two charges tie, wherever they lie in the cell. It's counted from that edge, so one in the gap is negative. Lengths, charges and harmonic wavenumbers are r²SCAN's. In, Ga and Zn count as bonded to O within 2.65, 2.35 and 2.5 Å, and to H within 2.45, 2.2 and 2.25. A bond to O is broken or made if it passes that by 0.15 Å on both sides.", "film's_making": "The film is modelled by 8 cubic, periodic and stoichiometric cells of 171 atoms, with no surface and no hydrogen of their own. A learned potential cooled each from a melt, at 10 K/ps from 1,900 to 700 K, at no pressure. r²SCAN relaxed the cells to zero pressure, though a cube keeps a shear stress of about 1 GPa, and aged them: it put a vacancy (neutral, and +2) or a proton at each O, or a hydride beside each metal atom, relaxed, undid that and relaxed again, and kept any form that was over 0.04 eV lower with no O–O or metal–metal bond. A wider search can still find lower ones. A sputtered or ALD film isn't made so, and its structure may differ.", "known_errors": "In six cells of different compositions, r²SCAN's search for the ionised vacancy went on with more starts at every O, about 65% more hops and a longer anneal at 1,000 K, which lowered the lowest site in two, by 0.05 and 0.15 eV (2 and 10% of the long-range barrier). None of those cells was of lowered density. A minimum that is nearer to several relaxed films than to the first takes the greatest of their gains, which may be too much. At the search's own sites every method takes r²SCAN's gain, which the lowest has in about a third of the cells. Some of a site's depth in a hybrid may be a gain of the film's that r²SCAN lacks. The remaining tests were of defects at single sites in such films. Forms in five compositions were relaxed again in cells eight times as large, in r²SCAN at the lower cutoff and with no new search. Some bare vacancies then gave their electrons to the band, and fell by 0.4 to 1.5 eV (30% of r²SCAN's gap or more), so the small cell can hold forms that a film wouldn't. They were all three neutral ones whose filled level lay within 0.3 eV of the conduction edge, three of 13 from there to 0.7, and seven of nine at +1 within 0.6, but none of 13 deeper forms. With electrons kept at the defect, 39 levels moved by 0.05 eV (root mean square; 4% of that gap), and 81 formation energies by 0.06, but 20 others, in which more than five atoms move over 0.5 Å, by 0.18 (15%). At the same structures, 16 r²SCAN levels differed in VASP by 0.04 eV, and 40 formation energies by 0.07 (root mean squares; 3 and 5% of the gap). From each method's conduction edge, 29 levels lay on average 0.57 eV higher in r²SCAN than in the RPA with G₀W₀'s edge, and 0.40 higher in HSE06 (19 and 14% of G₀W₀'s gap). DD-PBE0's and HISS's differed from the RPA's by 2 and 5% of it (root mean squares), though their gaps are 17% wider.", "lab_check": "We found no measured thermodynamic level or formation energy of this defect in an amorphous film, so those and their trends with composition are unchecked. In crystalline ZnO, each method makes the vacancy deep, with no stable +1 charge, as is observed. Its filled level's depth there was 32% (1.0 eV) less than its absorption peak's energy in HSE06, which misses our bar of 0.8 eV, and 9 to 11% less in DD-PBE0 and HISS. With no bar set, 53 neutral vacancies' filled levels in amorphous InGaZnO₄ were compared with the mean optical depths of states in two sorts of transistor, which were put down to vacancies only by comparison with DFT. On average HSE06's were 17 and 31% too shallow, DD-PBE0's 36 and 13% too deep, and HISS's within 15%. HSE06's gap of amorphous InGaZnO₄ is 21% under measured ones, and DD-PBE0's and HISS's are 8 to 9% over.", "cell": {"name": "cell 2", "atoms": "In18 Ga36 Zn18 O99", "side_Å": 12.88, "film's_density_g/cm³": 5.66, "defects_per_cm³": "5e+20"}, "table_in_r²SCAN": {"columns": "the O that was taken out and its metals; after a plain relaxation, the O whose place is vacant, the furthest move of an atom in Å and the energy; and the energy of the lowest minimum that was found with the first O's place vacant. Energies are in eV, over the table's lowest.", "rows": ["72 InGaZn2 72 1.3 1.36 0.90", "73 In2Ga2 73 1.5 1.06 1.06", "74 InGaZn2 74 1.0 2.63 2.63", "75 InGa2Zn 77 2.5 0.77 1.83", "76 InGa2 76 1.0 1.79 1.69", "77 In2GaZn 77 1.1 0.77 0.68", "78 InZn3 78 0.9 1.66 1.60", "79 In2Ga 79 0.8 3.73 3.17", "80 InGa2 80 1.0 2.10 1.67", "81 InGaZn2 81 1.0 0.86 0.18", "82 Ga2Zn 82 0.8 2.38 1.27", "83 In2Ga 83 1.1 1.24 1.16", "84 InGaZn 84 1.0 2.50 1.80", "85 Ga3 85 1.1 1.59 1.06", "86 In2Ga 86 0.6 2.49 2.06", "87 InGa2 160 2.0 0.98 1.28", "88 InGaZn2 88 1.0 1.21 1.17", "89 InGa2 96 2.7 0.34 3.20", "90 InGa3 90 0.9 1.35 1.01", "91 InZn2 96 2.6 0.76 none", "92 Ga2Zn 92 1.1 1.23 1.09", "93 Ga3 93 1.0 1.35 0.94", "94 InGaZn2 96 2.5 0.30 1.50", "95 InZn3 95 0.9 0.90 0.30", "96 In2Ga2 96 1.1 0.30 0.21", "97 Ga3 97 0.8 3.12 2.35", "98 InGaZn 98 1.0 1.10 0.74", "99 InGa2 99 1.3 1.76 1.75", "100 GaZn2 100 0.6 2.80 2.30", "101 GaZn3 101 0.8 2.73 2.55", "102 InGa2 119 2.0 2.00 2.93", "103 Ga2Zn 103 1.6 1.16 1.16", "104 In2Ga 155 2.2 1.53 2.50", "105 In2Ga 105 0.9 2.76 2.68", "106 InGa2Zn 106 1.1 1.94 1.80", "107 InGaZn 107 1.0 1.52 1.01", "108 Ga2Zn 108 1.7 1.94 1.94", "109 In2Ga 109 1.1 1.97 1.84", "110 InGa3 96 1.8 0.30 1.78", "111 Ga2Zn2 111 1.3 2.15 2.08", "112 In2GaZn 112 0.7 2.14 2.14", "113 Ga2Zn 96 2.5 0.41 1.78", "114 In3Ga 155 1.7 1.51 none", "115 InGa3 96 1.7 0.30 0.45", "116 Ga2Zn 116 0.6 1.98 1.98", "117 In2GaZn 83 2.3 1.20 2.05", "118 InGa2 118 1.1 2.49 2.13", "119 InGa2 96 2.8 0.42 2.00", "120 Ga2Zn 120 1.2 2.67 2.49", "121 InGaZn 121 0.8 2.87 2.87", "122 InGa2 122 1.5 3.01 3.01", "123 Ga3 123 1.0 3.42 3.29", "124 Ga2Zn 85 1.8 2.59 2.91", "125 InGa2 165 2.4 1.38 none", "126 In2Ga 126 1.3 2.79 2.60", "127 Ga3 127 1.4 1.95 1.68", "128 In2GaZn 96 2.9 0.45 2.25", "129 Ga2Zn2 129 1.4 1.83 1.83", "130 Ga3 130 1.4 1.77 1.77", "131 InGaZn 131 1.0 1.40 1.38", "132 In2Ga 96 1.8 0.74 1.97", "133 In2Ga 133 1.0 3.16 3.16", "134 In2GaZn 134 0.8 2.02 1.96", "135 InGaZn2 77 2.0 0.89 0.86", "136 InGa2 165 2.8 1.38 2.73", "137 In2Ga 137 1.6 2.89 2.89", "138 InGa2 138 0.9 1.57 1.57", "139 Ga3 139 1.0 2.13 1.82", "140 Ga2Zn 140 1.4 2.61 1.22", "141 Ga2Zn 141 1.0 2.59 2.59", "142 InGaZn2 77 2.0 0.76 none", "143 In2GaZn 143 1.4 2.59 2.59", "144 InGaZn 144 1.2 0.38 0.21", "145 Ga2Zn2 145 0.7 1.69 1.26", "146 Ga3 146 0.9 1.92 1.92", "147 Ga2Zn2 147 1.1 3.09 3.08", "148 InGa2 160 2.0 0.90 2.67", "149 In2Zn 149 1.2 1.32 1.16", "151 InGaZn 151 1.4 0.41 0.18", "152 In2Ga2 152 0.9 3.59 3.59", "153 InGaZn 153 0.9 1.89 1.89", "154 In2Ga 154 1.4 1.67 1.67", "155 In2Ga 155 1.3 0.27 0.00", "156 In2GaZn 156 0.8 2.31 1.94", "157 InGa2 96 3.1 0.30 2.75", "158 InGa2 158 0.8 1.48 1.01", "159 GaZn3 159 1.3 2.41 2.41", "160 In2GaZn 160 0.7 1.06 0.81", "161 GaZn2 116 2.0 2.46 2.69", "162 InGaZn2 162 0.8 2.42 1.45", "163 InGaZn 163 0.5 2.38 2.06", "164 Ga2Zn 98 2.5 1.48 2.55", "165 In2Ga2 165 0.4 1.38 1.38", "166 Ga2Zn 166 1.4 2.79 2.79", "167 InGaZn 167 1.2 2.81 2.05", "169 InGaZn2 169 0.7 1.31 1.13"], "after_a_plain_relaxation": {"mean_eV": 1.74, "standard_deviation_eV": 0.87, "mean_by_metals_eV": {"InGa3": "0.65 at 3 sites", "InGaZn2": "1.31 at 9 sites", "In2GaZn": "1.57 at 8 sites", "InGa2": "1.57 at 16 sites", "In2Ga2": "1.58 at 4 sites", "InGaZn": "1.71 at 11 sites", "Ga2Zn": "1.98 at 12 sites", "In2Ga": "2.10 at 12 sites", "Ga3": "2.16 at 8 sites", "Ga2Zn2": "2.19 at 4 sites"}}}, "O_whose_plain_relaxation_failed_or_spanned_the_cell": {"Ga2Zn": 1}, "cell's_gap_eV": {"r²SCAN": 1.57, "HSE06": 2.7, "DD-PBE0": 3.76, "HISS": 3.63, "HSE06, relaxed": 2.75}, "lowest_at_charge_+2": [{"site": "O 155 (In2Ga)", "its_metals_in_the_perfect_film_(and_how_many_O_each_has)": "Ga at 1.86 Å (5 O), In at 2.08 Å (5 O), In at 2.08 Å (5 O)", "film's_change": {"furthest_move": "Ga by 1.14 Å", "move_over_0.5_Å": "3 Ga, 4 In, 11 O and 1 Zn", "bonds_broken": "4 In–O, 4 Ga–O and 5 Zn–O", "bonds_made": "6 In–O, 3 Ga–O and 1 Zn–O"}, "atoms_within_3.5_Å_xyz": "O -0.12 -0.06 -1.79; Ga 1.25 -1.19 -0.76; O 1.96 0.03 0.47; In -1.99 -0.29 -0.64; O -1.88 1.20 0.95; O 0.80 -2.35 0.80; O -1.91 -1.71 1.09; Zn 1.72 0.49 2.29; In -1.70 -0.11 2.59; O 0.86 2.79 1.35; Ga 0.33 1.53 -2.85; O 2.72 -0.77 -1.91; O 0.86 -2.79 -1.77; In -0.41 3.46 -0.18; O -2.15 -1.93 -1.96", "formation_energy_eV": {"r²SCAN": 1.77, "HSE06": 2.08, "DD-PBE0": 3.05, "HISS": 3.12, "HSE06, relaxed": 2.18}, "notes": ["Here or in a minimum beside it the film itself has relaxed for good, for which 0.25 eV, from the search, was added to every method's energy."]}, {"site": "O 81 (InGaZn2)", "its_metals_in_the_perfect_film_(and_how_many_O_each_has)": "Ga at 1.93 Å (5 O), Zn at 1.94 Å (4 O), In at 2.08 Å (7 O), Zn at 2.11 Å (5 O)", "film's_change": {"furthest_move": "Ga by 1.45 Å", "move_over_0.5_Å": "3 Ga, 14 O and 3 Zn", "bonds_broken": "2 In–O, 5 Ga–O and 2 Zn–O", "bonds_made": "5 In–O, 4 Ga–O and 3 Zn–O"}, "atoms_within_3.5_Å_xyz": "O -1.56 -0.42 -0.56; Ga -1.10 -1.57 0.90; In -0.70 0.78 -2.06; Zn -0.46 1.42 1.77; O 1.39 1.27 1.57; O 0.50 -1.66 1.85; O 1.38 1.43 -1.71; Zn 2.42 1.08 -0.03; O -1.85 -0.13 1.99; O -0.33 -2.87 -0.30; O 0.21 -1.04 -2.77; Zn -3.14 0.93 1.01; Ga -0.26 -2.71 -2.10; O -1.96 2.56 1.34", "formation_energy_eV": {"r²SCAN": 1.95}, "notes": ["Here or in a minimum beside it the film itself has relaxed for good, for which 0.12 eV, from the search, was added to every method's energy."]}, {"site": "O 155 (In2Ga)", "its_metals_in_the_perfect_film_(and_how_many_O_each_has)": "Ga at 1.86 Å (5 O), In at 2.08 Å (5 O), In at 2.08 Å (5 O)", "film's_change": {"furthest_move": "O by 1.21 Å", "move_over_0.5_Å": "11 O, 3 Ga, 3 In and 1 Zn", "bonds_broken": "4 In–O, 3 Ga–O and 3 Zn–O", "bonds_made": "8 In–O and 2 Ga–O"}, "formation_energy_eV": {"r²SCAN": 1.98, "HSE06": 2.3, "DD-PBE0": 3.28, "HISS": 3.44, "HSE06, relaxed": 2.4}, "notes": ["Here or in a minimum beside it the film itself has relaxed for good, for which 0.25 eV, from the search, was added to every method's energy."]}, {"site": "O 96 (In2Ga2)", "its_metals_in_the_perfect_film_(and_how_many_O_each_has)": "Ga at 2.00 Å (5 O), Ga at 2.08 Å (5 O), In at 2.16 Å (6 O), In at 2.25 Å (7 O)", "film's_change": {"furthest_move": "O by 1.06 Å", "move_over_0.5_Å": "3 O, 2 Ga and 2 In", "bonds_broken": "1 In–O, 2 Ga–O and 2 Zn–O", "bonds_made": "5 In–O and 1 Ga–O"}, "atoms_within_3.5_Å_xyz": "O -1.65 -0.50 0.16; O 1.64 -0.61 -0.40; Ga 0.60 -2.08 -0.61; In 1.30 1.44 -1.18; Ga -1.83 1.35 0.27; In -0.69 -0.78 2.08; O -0.88 2.03 -1.19; O 0.02 -2.51 1.07; O -1.24 1.35 2.06; O 1.75 0.04 2.17; O -0.61 -1.88 -1.99; Ga -2.27 -1.26 -1.43; O 1.16 2.78 0.43; Ga 2.89 -0.89 0.96", "formation_energy_eV": {"r²SCAN": 1.98, "HSE06": 2.16, "DD-PBE0": 3.05, "HISS": 2.95, "HSE06, relaxed": 2.25}}], "lowest_at_charge_0,_from_219_starts": [{"site": "O 95 (InZn3)", "trapped_electrons": {"of_the_highest_filled_level": "Zn with 3 O has 17% (and gains 0.44 e), Zn with 4 O has 14% (and gains 0.35 e), Zn with 3 O has 13% (and gains 0.31 e)", "closest_of_those_metals": "Zn–Zn at 2.44 Å, against 2.86 in the perfect film"}, "film's_change": {"furthest_move": "O by 1.38 Å", "move_over_0.5_Å": "1 O", "bonds_broken": "1 Zn–O", "bonds_made": "1 In–O"}, "atoms_within_3.5_Å_xyz": "Zn 0.30 -0.37 -1.59; Zn -1.76 0.15 -0.25; Zn 0.00 1.84 -0.27; O -1.48 -0.38 1.74; O -1.46 -1.27 -1.73; O 1.89 -1.41 -1.37; In -0.18 -1.98 1.95; O 2.74 0.67 0.50; Ga 2.65 -1.13 0.29; O 0.12 2.56 1.57; O 1.47 2.22 -1.51; O 1.79 -2.29 1.35; O -0.98 -3.12 0.29", "formation_energy_eV": {"r²SCAN": 2.68, "HSE06": 2.53, "DD-PBE0": 2.6, "HISS": 2.88, "HSE06, relaxed": 2.52}}, {"site": "O 151 (InGaZn)", "trapped_electrons": {"of_the_highest_filled_level": "Ga with 3 O has 22% (and gains 0.64 e), In with 5 O has 17% (and gains 0.48 e)", "closest_of_those_metals": "Ga–In at 2.69 Å, against 3.17 in the perfect film"}, "film's_change": {"furthest_move": "O by 0.36 Å"}, "atoms_within_3.5_Å_xyz": "Ga -0.93 1.24 0.17; In -1.19 -1.43 0.34; O 2.36 -0.56 -0.01; Zn 2.05 1.28 -0.24; O 0.41 2.27 -0.90; O -1.78 0.24 2.15; O 0.23 -2.71 -0.73; O -0.46 -0.65 -2.85; Ga 2.02 -2.28 -0.54; O -0.68 2.67 1.51; O -2.64 1.96 -0.22", "formation_energy_eV": {"r²SCAN": 2.77, "HSE06": 2.58, "DD-PBE0": 2.64, "HISS": 2.93, "HSE06, relaxed": 2.58}}], "level_(+2/0)_from_the_conduction_edge_eV": {"r²SCAN": 0.45, "HSE06": 0.22, "DD-PBE0": -0.22, "HISS": -0.04, "HSE06, relaxed": 0.17}, "methods_agree_on_its_sign": false, "notes": ["The defect was undone at 41 minima of charge +2, and gains of up to 0.25 eV were added back at 59 of all 577."], "run_times": ["rough r²SCAN relaxations of a search, in our DFT code, 121 runs (170 atoms): 236 to 1,307 s each on 4 vCPUs (AMD EPYC, Intel Xeon).", "relaxations with a learned potential, and not DFT, 2 runs (170 atoms): 98 to 111 s each on one shared H100.", "anneals by molecular dynamics, and relaxations with a learned potential, and not DFT, 2 runs (170 atoms): 152 to 212 s each on one shared H100.", "r²SCAN single points at the search's sites, with the search for lower states, in our DFT code, 7 runs (170 atoms): 74 to 127 s each on one H200.", "r²SCAN relaxation and single point, in our DFT code, 2 runs (170 atoms): 202 to 325 s each on 8 vCPUs (AMD EPYC, Intel Xeon).", "single points in HSE06, DD-PBE0, HISS, with the search for lower states, in our DFT code, 2 runs (170 atoms): 40 to 46 s each on one H100.", "HSE06 relaxation and single point, in our DFT code, 2 runs (170 atoms): 27 to 30 s each on one H100.", "r²SCAN relaxation and single point, in our DFT code, 8 runs (170 to 171 atoms): 11 to 14 s each on one H200.", "single points in HSE06, DD-PBE0, HISS, with the search for lower states, in our DFT code, 11 runs (170 to 171 atoms): 36 to 55 s each on one H200.", "HSE06 relaxation and single point, in our DFT code, 8 runs (170 to 171 atoms): 19 to 25 s each on one H200.", "rough r²SCAN relaxations of a search, in our DFT code (171 atoms): 62 s on 8 vCPUs (AMD EPYC).", "single points in r²SCAN, HSE06, DD-PBE0, HISS, with the search for lower states, in our DFT code (171 atoms): 134 s on one H200.", "single points in HSE06, with the search for lower states, in our DFT code (171 atoms): 43 s on one H200.", "the whole cell's rough r²SCAN force constants, by finite differences, in our DFT code, 11 runs (170 atoms): 113 to 131 s each on one H200.", "r²SCAN saddle search and single point, in our DFT code, 4 runs (170 atoms): 12 to 14 s each on one H200.", "HSE06 saddle search and single point, in our DFT code, 3 runs (170 atoms): 25 to 37 s each on one H200.", "single points in HSE06, DD-PBE0, HISS, with the search for lower states, in our DFT code (170 atoms): 674 s on 16 vCPUs (AMD EPYC).", "HSE06 saddle search and single point, in our DFT code (170 atoms): 650 s on 16 vCPUs (AMD EPYC).", "the molecule O₂ in each method, in our DFT code (2 atoms): 88 s on one H200."]}